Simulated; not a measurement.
{"formula": "Li5TlO4", "space_group": "P4_2/nmc", "property": "point defect", "of": {"defect": "interstitial H"}, "method": {"name": "DD-RSH-CAM supercell at one k-point, with the atoms held where r²SCAN left them after a search in PBEsol, and corrected for its size", "program": "VASP 6.6.1, with our DFT code for the band gap and the permittivities, and pydefect 0.10.1 for the correction"}, "notes": ["Charges from +1 to −1 were calculated, in a supercell of 160 atoms whose images lie 9.4 Å apart. There, at one mean-value k-point, away from Γ, VASP relaxed eleven defect structures with PBEsol, and then, with r²SCAN, the best at each charge that the defect held. A relaxation stops, often at its first step in the second functional, once it is predicted to gain under 4 meV more in the first or 8 meV in the second, and that gain is counted. One that runs out of steps may have up to 50 meV left. The size correction (after Kumagai and Oba) uses a static permittivity of 9.1 to 12.4 by axis.", "Only its likeliest places were calculated, so a lower one may have been missed. Only the nearest neighbours are listed, so longer bonds may be left out.", "In our tests on nine oxides of Zn, Cd or main-group metals, DD-RSH-CAM's gap was always wider than the measured one, by 0.7 eV on average. So this gap may be too wide, and levels may lie nearer one edge or both than is given.", "The remaining notes are on the crystal's structure and ground state.", "The gap in r²SCAN is typically 20 to 30% too narrow, by our tests."], "caution": "Some of these results are doubtful; see the notes after them.", "structure": {"origin_choice": 2, "cell": {"a": 13.197, "c": 4.707}, "sites": [["Li", "2a", 0.75, 0.25, 0.75], ["Li", "2b", 0.75, 0.25, 0.25], ["Li", "4d", 0.25, 0.25, 0.1543], ["Li", "8f", -0.0113, 0.0113, 0.25], ["Li", "8f", 0.1204, 0.8796, 0.25], ["Li", "16h", 0.11, 0.1413, 0.6849], ["Tl", "8g", 0.25, 0.5231, 0.7113], ["O", "8g", 0.25, 0.1338, 0.9117], ["O", "8g", 0.25, 0.6359, 0.0238], ["O", "16h", 0.0101, 0.1143, 0.9699]], "relaxed_in": "r²SCAN", "starting_structure": "a measured one from the Crystallography Open Database"}, "values": {"host_band_gap_eV": 4.88, "stable_charges": [1, 0, -1], "further_charges_may_be_stable": true, "transition_levels": [{"charges": "+1/0", "above_valence_band_eV": 4.01, "below_conduction_band_eV": 0.87}, {"charges": "0/-1", "above_valence_band_eV": 4.41, "below_conduction_band_eV": 0.47}]}, "ground_state": {"method": "r²SCAN", "program": "our DFT code", "energy_above_hull_meV_per_atom": 0, "magnetic_order": "none"}, "notes_on_the_results": {"notes": ["VASP then ran DD-RSH-CAM on five of the defect's structures and on the perfect cell, with the atoms held. Those are the states that were stable in r²SCAN or might become so, and the hybrid hasn't tested any other charge. The valence-band top is the perfect cell's highest level, moved by r²SCAN's step from its k-point to the true top, and the gap of 4.9 eV is DD-RSH-CAM's by our DFT code. These values leave out spin–orbit coupling, which hardly changes the ground state's gap. DD-RSH-CAM's share of exact exchange falls from 100% at short range to 27% at long range, which is the inverse of the crystal's electronic permittivity, and is half way between at 0.4 Å.", "As the Fermi level rises through the gap, the defect's charge goes from +1 to 0, then −1. (+1/0) lies 4.01 eV above the valence-band top and 0.87 eV below the conduction-band bottom. (0/−1) lies 4.41 eV above the valence-band top and 0.47 eV below the conduction-band bottom.", "Counting from the valence-band top, the study from r²SCAN's energies, in HSE06's gap of 3.3 eV, has (+1/0) at 2.35 eV. That puts (+1/0) 0.96 eV below HSE06's conduction-band bottom. That study's energy at a charge of 0 isn't plain r²SCAN's, whose self-interaction tends to spread a carrier. The trapped electron's energy is taken from its orbital, as calculated in the same structure without that carrier. Not all of that study's levels are settled.", "At a charge of +1, it has 1 O at 0.98 Å. At a charge of 0, with one unpaired electron and 74% of the atoms' spin on one Tl and two O, it has 1 O at 0.97 Å. At a charge of −1, it has 1 O at 0.96 Å.", "At a charge of −1, DD-RSH-CAM leaves a force of 1.1 eV/Å, net of any in the perfect cell, on an atom, so that state might gain up to some tenths of an eV by relaxing. With self-interaction taken out, the study in r²SCAN traps an electron 0.96 eV from the conduction-band bottom, at a charge of 0. Methods can differ by half an eV or more on such a carrier, even on one structure.", "In r²SCAN the lowest state at a charge of −1 came from the proton's own structure, and lies 1.79 eV below the best from the other starting structures. From +1 to that state the H stays bonded to O, and one Tl–O bond lengthens from 2.30 to 2.67 Å.", "No starting structure put a second electron into the first one's distortion, so a state with two may lie lower than any here, which would deepen its level or add one."], "on_the_method": {"known_error": "This sort of defect wasn't checked systematically, but donors' levels deeper than 0.1 eV were 0.4 eV from measured ones on average, and anion vacancies' 0.2 eV."}}, "run_times": {"this_property": ["Our DFT code, r²SCAN DFPT permittivity and Born charges with their ground state (80 atoms, 16 k-points, further k-points of its own for the field's response): 77 s on 16 vCPUs (Intel Xeon).", "Our DFT code, RPA@r²SCAN dielectric matrix at one q-point with its ground state (80 atoms, 2 k-points, 3,420 empty bands, 100 eV screening cutoff): 8.5 min on 16 vCPUs (Intel Xeon).", "Our DFT code, DD-RSH-CAM single point (80 atoms, 12 k-points): 3.8 min on 32 vCPUs (Intel Xeon).", "Our DFT code, DD-RSH-CAM's screened stand-in single point with band energies (80 atoms, 12 k-points, bands at 2 k-points): 6.3 min on 32 vCPUs (Intel Xeon).", "Our DFT code, HSE06 single point with band energies (80 atoms, 12 k-points, bands at 2 k-points): 6.7 min on 32 vCPUs (Intel Xeon).", "Our DFT code, r²SCAN single point with band energies (80 atoms, 32 k-points, bands at 4 k-points): 31 s on 16 vCPUs (Intel Xeon).", "Our DFT code, r²SCAN DFPT Γ-point phonons, permittivity and Born charges with their ground state (80 atoms, 16 k-points, further k-points of its own for the field's response): 6.9 min on 16 vCPUs (Intel Xeon).", "pydefect, finite-size charge corrections, 21 runs: 2 to 10 s each on 4 vCPUs, summing to 87 s.", "Its runs, timed or not, include those on the perfect crystal, and the semilocal search for the defect's structures."]}}